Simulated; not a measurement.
{"reaction": "Pd(CO)3 → Pd(CO)2 + CO", "what": "Loss of CO from tricarbonylpalladium as a neutral molecule, in the gas", "ligands": {"CO": "carbonyl"}, "about": "Each species is calculated as one uncharged molecule in vacuum, in its lowest form found, whatever its form in a real solid, liquid or vapour. Molecules are chosen to fill series, and some have never been made.", "series": ["Loss of CO from M(CO)3 as a neutral molecule, in the gas", "Loss of L from PdL3 as a neutral molecule, in the gas", "Loss of CO from Pd(CO)ₙ as a neutral molecule, in the gas"], "method": {"program": "The DFT code, in Gaussian basis sets, with all electrons and scalar relativity (X2C).", "structures": "Shapes, conformers and spins were searched with the learned potential OrbMol-v2. The lowest few of each spin were then relaxed in PBE0-D3(BJ), which also gave the harmonic vibrations. That used x2c-TZVPPall on C and H, and the energies' basis on other atoms.", "energies": "Single points on those structures, each with a search for lower electronic states, in x2c-TZVPPall (quadruple zeta from K on) with added diffuse functions, and with no counterpoise correction. Open shells are unrestricted, and so is a singlet where that lowers it. Each species has the spin that is lowest in ωB97M-V, which is the main method. ωB97M(2) is a double hybrid.", "CCSD(T)": "On restricted Hartree–Fock orbitals, in x2c-TZVPPall, plus MP2's change on going to x2c-QZVPPall with added diffuse functions. Hf to Hg instead have cc-pwCVTZ-PP and cc-pwCVQZ-PP, with core potentials. The valence is correlated, with any shells just under it, and the rest is frozen. It isn't extrapolated to a complete basis.", "thermal_terms": "An ideal gas at 1 bar, of rigid rotors with PBE0-D3(BJ)'s unscaled harmonic vibrations. The entropy of modes under about 100 cm⁻¹ is damped by Grimme's formula. Only one conformer counts, so entropies and free energies of floppy molecules are rough. All the methods share these terms, and the spin–orbit shift.", "charges_and_bond_orders": "Intrinsic charges and spin populations come from the DFT code's own form of intrinsic atomic orbitals, and bond orders are Wiberg–Mayer indices in similar orbitals.", "spin_orbit_coupling": "Its shift is that of self-consistent two-component PBE0, in a triple-zeta basis with spin–orbit core potentials on heavy atoms. A light degenerate radical has its first-order lowering instead, and a free F, Cl or Br atom has its hydride's shift plus that lowering (an atom's from the DFT code's built-in PBE atom)."}, "check_against_measurements": "This reaction counts as unchecked, as the check had too few cases like it. On 25 measured binding enthalpies of neutral ligands (mostly CO on transition metals, and amines and ethers on group 13), ωB97M-V is off by a mean of 13 kJ/mol (12%), and misses the marks that were set beforehand.", "check_of_the_search": "Of 139 random reactions that were searched again, with 2.5 times the effort and other random starts, 0 of 263 species and 2 of 32 saddles came out over 4 kJ/mol lower. The largest fall in a barrier was 41 kJ/mol (13%). The reaction enthalpies moved by a mean of 0.1 kJ/mol (0.04%). That leaves out 1 whose repeat hadn't ended.", "products_less_reactants": {"enthalpy_at_298_K_kJ_per_mol": {"ωB97M-V": 62.2, "PBE0-D3(BJ)": 77.6, "r²SCAN-D4": 92.7, "ωB97M(2)": 74.8, "CCSD(T)": 64.7}, "agreement": "The 5 values agree on its sign. They span 30 kJ/mol, or 49% of ωB97M-V's.", "its_parts_kJ_per_mol": {"ωB97M-V electronic energy": 66.7, "spin–orbit shift": 0.3, "PBE0-D3(BJ) zero-point energy": -5.8, "heating to 298 K": 1.1}, "PBE0-D3(BJ)_entropy_at_298_K_J_per_mol_K": 142, "ωB97M-V_Gibbs_energy_at_1_bar_kJ_per_mol": {"298 K": 20, "500 K": -10, "700 K": -40}, "D3(BJ)_dispersion's_part_of_PBE0's_value_kJ_per_mol": 5.6}, "the_broken_bond_in_PBE0-D3(BJ)": {"ligand": "CO", "distances_Å": {"Pd–C": 1.966}, "bond_order": 0.64, "relaxed_force_constant_N_per_m": 166, "ligand's_intrinsic_charge_e": -0.12, "ligand's_Bader_charge_e": -0.09, "electronic_energy_to_part_the_unrelaxed_fragments_kJ_per_mol": 124, "their_relaxation_afterwards_kJ_per_mol": {"the rest": -42, "the ligand": 0}}, "ceilings_on_the_rate": {"method": "A rough ceiling, as no path was searched: the equilibrium constant, times the rate at which the two products would rejoin if every collision of hard spheres 5 Å across did so, and at most kT/h. A barrier to rejoining, a change of spin or the need to line up makes the real rate lower, perhaps by powers of ten. It's the forward rate alone, in the high-pressure limit, so a small molecule at a reactor's pressure can be far slower, and a surface far faster. The rates aren't checked against measurements, and an error of 10 kJ/mol changes one 8-fold at 300 °C. The methods share their entropies, whose error can be tenfold too, and isn't in the spread.", "200 °C": {"log10_of_the_rate_per_s": {"ωB97M-V": 10.6, "PBE0-D3(BJ)": 8.9, "r²SCAN-D4": 7.2, "ωB97M(2)": 9.2, "CCSD(T)": 10.3}, "spread_across_methods_in_powers_of_ten": 3.4, "in_ωB97M-V": {"set_by": "the products' parting", "ΔH_kJ_per_mol": 61, "log10_of_the_prefactor_of_exp(−ΔH/RT)_per_s": 17.3}}, "300 °C": {"log10_of_the_rate_per_s": {"ωB97M-V": 11.8, "PBE0-D3(BJ)": 10.4, "r²SCAN-D4": 9.0, "ωB97M(2)": 10.6, "CCSD(T)": 11.6}, "spread_across_methods_in_powers_of_ten": 2.8, "in_ωB97M-V": {"set_by": "the products' parting", "ΔH_kJ_per_mol": 60, "log10_of_the_prefactor_of_exp(−ΔH/RT)_per_s": 17.2}}, "400 °C": {"log10_of_the_rate_per_s": {"ωB97M-V": 12.6, "PBE0-D3(BJ)": 11.4, "r²SCAN-D4": 10.3, "ωB97M(2)": 11.6, "CCSD(T)": 12.4}, "spread_across_methods_in_powers_of_ten": 2.4, "in_ωB97M-V": {"set_by": "the products' parting", "ΔH_kJ_per_mol": 58, "log10_of_the_prefactor_of_exp(−ΔH/RT)_per_s": 17.2}}}, "species": [{"species": "Pd(CO)3", "name": "tricarbonylpalladium", "formula": "C3O3Pd", "spin": "singlet", "starts_relaxed": {"by the learned potential": 16, "by DFT, until clearly higher": 3}, "in_PBE0-D3(BJ)": {"bonds_to_the_centre": [{"ligand": "CO", "count": 3, "distances_Å": {"Pd–C": 1.966}, "bond_order": 0.64, "relaxed_force_constant_N_per_m": 166, "ligand's_intrinsic_charge_e": -0.12}], "angles_degrees": {"C–Pd–C": [120]}, "centre's_charge_e": {"intrinsic": 0.37, "Bader": 0.28}, "dipole_moment_D": 0.0, "highest_filled_level_eV": -7.57, "orbital_gap_eV": 5.09, "zero_point_energy_kJ_per_mol": 57.5, "entropy_at_298_K_J_per_mol_K": 378, "strongest_harmonic_infrared_bands_[cm⁻¹,km/mol]": [[336, 166], [360, 1], [454, 8], [2146, 2380]], "atoms_Å": "Pd 0.000 0.000 0.000; C -0.664 0.043 -1.850; O -1.046 0.067 -2.915; C 1.559 1.085 0.511; O 2.456 1.708 0.805; C -0.894 -1.127 1.341; O -1.409 -1.774 2.113"}}, {"species": "Pd(CO)2", "name": "dicarbonylpalladium", "formula": "C2O2Pd", "spin": "singlet", "starts_relaxed": {"by the learned potential": 16, "by DFT, until clearly higher": 3}, "in_PBE0-D3(BJ)": {"bonds_to_the_centre": [{"ligand": "CO", "count": 2, "distances_Å": {"Pd–C": 1.924}, "bond_order": 0.76, "relaxed_force_constant_N_per_m": 210, "ligand's_intrinsic_charge_e": -0.02}], "angles_degrees": {"C–Pd–C": [158]}, "centre's_charge_e": {"intrinsic": 0.04, "Bader": 0.14}, "dipole_moment_D": 0.56, "highest_filled_level_eV": -6.8, "orbital_gap_eV": 4.64, "zero_point_energy_kJ_per_mol": 38.3, "entropy_at_298_K_J_per_mol_K": 323, "strongest_harmonic_infrared_bands_[cm⁻¹,km/mol]": [[303, 4], [355, 3], [397, 143], [2147, 1790], [2216, 43]], "atoms_Å": "Pd 0.000 0.000 0.000; C -1.736 0.097 0.825; O -2.775 0.077 1.271; C 1.428 -0.713 -1.076; O 2.213 -1.199 -1.728"}}, {"species": "CO", "name": "carbon monoxide", "formula": "CO", "smiles": "[C-]#[O+]", "spin": "singlet"}], "run_times": ["search over shapes, conformers and spins, with the learned potential OrbMol-v2, 3 runs (2 to 7 atoms): 11 to 32 s each on 4 vCPUs (AMD EPYC, Intel Xeon).", "PBE0-D3(BJ) relaxations and vibrations, in the DFT code, 3 runs (2 to 7 atoms): 6 to 388 s each on 4 vCPUs (AMD EPYC).", "single points in four functionals, with PBE0's charges and bond orders, in the DFT code, 3 runs (2 to 7 atoms): 9 to 86 s each on 4 vCPUs (AMD EPYC).", "PBE0 single points without and with spin–orbit coupling, in the DFT code, 3 runs (2 to 7 atoms): 3 to 12 s each on 4 vCPUs (AMD EPYC).", "CCSD(T) in a triple-zeta basis, and MP2 in a quadruple-zeta one, in the DFT code (7 atoms): 54 s on 16 vCPUs (AMD EPYC).", "CCSD(T) in a triple-zeta basis, and MP2 in a quadruple-zeta one, in the DFT code (5 atoms): 36 s on 8 vCPUs (AMD EPYC).", "CCSD(T) in a triple-zeta basis, and MP2 in a quadruple-zeta one, in the DFT code (2 atoms): 3 s on 4 vCPUs (AMD EPYC).", "PBE0-D3(BJ) single points of the two unrelaxed fragments, in the DFT code (5 atoms): 9 s on 4 vCPUs (AMD EPYC)."]}